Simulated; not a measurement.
{"formula": "Pd2TiSn", "space_group": "Fm-3m", "property": "pair of antisites", "of": {"defect": "two of Pd, Sn and Ti on each other's sites", "charge": 0}, "method": {"name": "r²SCAN supercell, relaxed in a fixed cell", "program": "dft", "known_error": "It wasn't checked against measurement; in our tests larger cells changed it by up to 0.52 eV, and may change it by more where the two atoms aren't neighbours or leave their sites."}, "notes": ["The values leave out spin–orbit coupling."], "structure": {"cell": {"a": 6.418}, "sites": [["Pd", "8c", 0.25, 0.25, 0.25], ["Ti", "4a", 0, 0, 0], ["Sn", "4b", 0.5, 0.5, 0.5]], "relaxed_in": "r²SCAN", "starting_structure": "a calculated one from the Materials Cloud three-dimensional crystals database, as copied in the data set Massive Atomic Diversity"}, "values": {"energy_to_exchange_two_nearby_atoms_eV": null}, "ground_state": {"method": "r²SCAN", "program": "dft", "energy_above_hull_meV_per_atom": 25, "magnetic_order": "none"}, "notes_on_the_results": {"notes": ["Its energy isn't settled. The crystal itself has a lower form, into which the defect lets it relax. With both atoms back on their own sites, the supercell of 64 atoms relaxes to 5 meV per atom under the crystal, or 0.35 eV in all. There Pd has moved furthest, by 0.62 Å, and to within 0.1 Å the space group is R3m. In a metal, so small a gain may come from the sampling of k-points. In a supercell of 64 atoms that repeats every 11.1 Å, the calculation gave 0.46 eV for the exchange of Pd–Ti (2.78 Å). The swap is set against the supercell relaxed without it, which lies 0.35 eV under the undistorted crystal. The cell's net moment changed by 2.78 μB. A lone swap's energy in this crystal may be very different, so nothing here counts as a value. A learned potential (PET-OMat) gave DFT its first guess."]}, "run_times": {"this_property": ["The learned potential PET-OMat, relaxations of a supercell with an antisite pair (64 atoms, 3 defect positions): 20 s on 16 vCPUs (AMD EPYC).", "r²SCAN relaxation in a fixed cell, 3 runs (64 atoms, 3×3×3 k-mesh): from 39 s (6 steps) to 1.9 min (spin-polarised, 4 steps) on 16 vCPUs, summing to 3.6 min.", "r²SCAN single point, 4 runs (64 atoms): from 1.7 min (3×3×3 k-mesh, spin-polarised) to 7.3 min (6×6×6 k-mesh, spin-polarised) on 16 vCPUs (Intel Xeon), summing to 15 min.", "r²SCAN single point, 2 runs (4 atoms): 5 s (432 k-points) and 5 s (3,456 k-points) on 4 vCPUs.", "Together these used 5.0 vCPU-hours.", "Its runs, timed or not, include those on the perfect crystal."]}}